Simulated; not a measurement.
{"formula": "LiMnH3", "space_group": "Pmmn", "property": "band gap", "method": {"name": "HSE06, without phonons or spin–orbit coupling", "program": "dft", "known_error": "In our tests HSE06 closed several narrow gaps, of up to 0.3 eV, and an optical one of 0.75 eV. A zero can also be false where the real crystal has a lower symmetry."}, "notes": ["The run keeps the crystal's symmetry, so it could miss a gap that needs orbitals or charges to order.", "The remaining notes are on the crystal's structure and ground state.", "r²SCAN can give a metal moments that are too large, or that the real one lacks, and can choose the wrong order."], "caution": "The crystal's structure or ground state is in some doubt; see the notes after the results.", "structure": {"origin_choice": 2, "cell": {"a": 2.867, "b": 4.479, "c": 5.527}, "sites": [["Li", "2a", 0.25, 0.25, 0.1096], ["Mn", "2b", 0.25, 0.75, 0.4094], ["H", "2b", 0.25, 0.75, 0.0966], ["H", "4e", 0.25, 0.0133, 0.6468]], "relaxed_in": "r²SCAN", "starting_structure": "a calculated one from the Alexandria database"}, "values": {"band_gap_eV": 0.0}, "ground_state": {"method": "r²SCAN", "program": "dft", "energy_above_hull_meV_per_atom": 0, "band_gap_eV": 0.0, "magnetic_order": "ferromagnetic", "kind_of_order_is_decided_in_this_method": false}, "notes_on_the_results": {"notes": ["Neither spin has a gap at the Fermi level in HSE06.", "The remaining notes are on the crystal's structure and ground state.", "The magnetic order is undecided, since the lowest states are too close to rank with confidence."]}, "run_times": {"this_property": ["HSE06 single point with band energies (10 atoms, 250 k-points, bands at 9 k-points, spin-polarised): 20 s on 16 vCPUs (AMD EPYC).", "PBEsol+U single point, 2 runs (10 atoms, 32 k-points, spin-polarised): 3 to 4 s each on 4 vCPUs.", "PBEsol+U search for the lowest filling of the orbitals (10 atoms, 32 k-points, spin-polarised, light settings): 2 s on 4 vCPUs (AMD EPYC 9R45).", "HSE06 single point (10 atoms, 250 k-points, spin-polarised): 14 s on 16 vCPUs (AMD EPYC).", "Together these used 9.7 vCPU-minutes."]}}